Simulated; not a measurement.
{"formula": "Ti7WN8", "space_group": "Fm-3m", "property": "thermal expansion", "method": {"name": "harmonic phonons by finite displacements in r²SCAN", "program": "Our DFT code for the forces and phonopy 4.13 for the interpolation, with our own scripts for the force constants and sums", "known_error": "In our tests of r²SCAN, 11 of 136 crystals with a measured structure had an imaginary mode, and in 7 crystals whose lowest mode was at 20i to 73i cm⁻¹, VASP's lay within 9 cm⁻¹ of it."}, "notes": ["The electrons are smeared by 0.15 eV, which weakens any anomaly that comes from the Fermi surface.", "In a metal an imaginary mode can depend on the functional: in our test on a compound without moments, one of about 70i cm⁻¹ in r²SCAN was a real 75 in PBEsol.", "The k-points can move a metal's low modes far: in our tests a denser mesh raised one by half in one metal, and made a large imaginary one real in another.", "The values leave out spin–orbit coupling."], "caution": "Some of these results are doubtful; see the notes after them.", "structure": {"cell": {"a": 8.484}, "sites": [["Ti", "4a", 0, 0, 0], ["Ti", "24d", 0, 0.25, 0.25], ["W", "4b", 0.5, 0.5, 0.5], ["N", "8c", 0.25, 0.25, 0.25], ["N", "24e", 0.247, 0, 0]], "relaxed_in": "r²SCAN", "starting_structure": "an ordered model of a disordered alloy, made by putting other elements into a structure from the Materials Project or the Crystallography Open Database and relaxing it with the learned potential PET-OMat"}, "values": {"mean_linear_expansion_at_300_K_1e-6_per_K": null}, "ground_state": {"method": "r²SCAN", "program": "our DFT code", "energy_above_hull_meV_per_atom": 53, "magnetic_order": "none"}, "notes_on_the_results": {"notes": ["No expansion was calculated, since the quasi-harmonic approximation needs every phonon to be real.", "The imaginary modes weren't calculated again with more k-points, although too few can make one where the bands are steep.", "There are imaginary modes at 1 of the 3 wavevectors that were calculated. The lowest calculated mode is 165i cm⁻¹ at L. It has 50% of its kinetic energy on W, 40% on Ti and 10% on N, and moves the atoms mostly across the wavevector. So the crystal, as calculated, would distort at 0 K, unless zero-point motion prevents it. Heat can make such a structure stable, which harmonic phonons can't show."]}, "run_times": {"this_property": ["Our DFT code, r²SCAN single point (16 atoms, 8×8×8 k-mesh): 13 s on 4 vCPUs (AMD EPYC).", "Our DFT code, r²SCAN single point, 17 runs: from 33 s (16 atoms, 8×8×8 k-mesh) to 82 s (32 atoms, 256 k-points) on 16 vCPUs (AMD EPYC), summing to 17 min.", "phonopy, phonon spectrum and thermal properties from given force constants (16 atoms): 2 s on 4 vCPUs (AMD EPYC).", "phonopy, phonon density of states from given force constants (16 atoms): 2 s on 4 vCPUs (Intel Xeon).", "Together these used 4.6 vCPU-hours."]}}